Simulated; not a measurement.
{"formula": "CsPaBr4", "space_group": "C2/m", "property": "effective masses", "method": {"name": "r²SCAN+rVV10 without spin–orbit coupling or phonons, as the bare bands' conductivity masses, averaged over each edge's carriers at 300 K", "program": "The DFT code and BoltzTraP2 26.3.1", "known_error": "We have no test on magnets or on bands as narrow as its holes', whose masses depend strongly on the functional, and whose real carriers often hop as small polarons."}, "notes": ["A carrier's mass is the harmonic mean over directions.", "The distance to the next band is the least at one k-point, among the states within 0.1 eV of the edge.", "A density-of-states mass is that of one band with both spins which would hold as many carriers.", "The moments are held in their order, which a real crystal may have lost at 300 K. Another order, even of nearly the same energy, can halve or double a heavy mass.", "Values are capped at 50 mₑ. A heavier mass is only rough, and the interpolation's noise can make it far too light.", "In reality an actinide's 5f bands are much changed by spin–orbit coupling and by correlation, which are left out, so the figures for any edge that is made of them are only a rough guide.", "Coordinates of k are in the reciprocal axes of the conventional cell.", "The remaining notes are on the crystal's structure and ground state.", "Few compounds of Pa have been made, so a missing competing phase is likelier than usual.", "A partly filled 5f shell has several states in r²SCAN, and a calculation can end in one that is up to 0.1 eV per atom above the lowest, with another gap and another ranking of the magnetic orders.", "r²SCAN puts the filled 5f levels of protactinium too high and the empty ones too low, so the real gap may be much wider than r²SCAN's, as it was by 1.5 to 2 eV in our tests of three dioxides.", "With spin–orbit coupling a gap in r²SCAN+rVV10 is usually too narrow, so it needn't be nearer the real one than the gap without.", "r²SCAN+rVV10 can choose the wrong magnetic order, or give one to a crystal that really has none."], "caution": "Some of these results are doubtful; see the notes after them.", "values": {"electron_mass_mₑ": 1.1, "electron_masses_by_direction_mₑ": {"along c": 0.46, "along b": 2.2, "normal to the bc plane": 10}, "electron_density_of_states_mass_mₑ": 1.1, "effective_density_of_conduction_states_at_300_K_per_cm3": 2.7e+19, "conduction_bottom_at": "Γ", "distance_to_the_next_conduction_band_of_its_spin_eV": 0.92, "distance_to_the_conduction_bottom_of_the_other_spin_eV": 0.54, "hole_mass_mₑ": 27, "hole_masses_by_direction_mₑ": {"along c": 10, "along b": "over 50", "normal to the bc plane": "over 50"}, "hole_density_of_states_mass_mₑ": 13, "effective_density_of_valence_states_at_300_K_per_cm3": 1.2e+21, "valence_top_at": "zone-boundary point k = (0.5, 0.5, 0)", "distance_to_the_next_valence_band_of_its_spin_eV": 0.0, "distance_to_the_valence_top_of_the_other_spin_eV": 2.83}, "structure": {"cell": {"a": 16.148, "b": 8.292, "c": 6.96, "beta": 104.74}, "sites": [["Cs", "4i", 0.1918, 0, 0.2387], ["Pa", "4i", 0.4999, 0, 0.2506], ["Br", "4g", 0, 0.2088, 0], ["Br", "4i", 0.3382, 0, 0.9007], ["Br", "8j", 0.1119, 0.2849, 0.5665]], "relaxed_in": "r²SCAN+rVV10", "starting_structure": "a calculated one from the Alexandria database"}, "ground_state": {"method": "r²SCAN+rVV10", "program": "dft", "energy_above_hull_meV_per_atom": 21, "magnetic_order": "ferromagnetic", "kind_of_order_is_decided_in_this_method": false}, "notes_on_the_results": {"notes": ["Spin–orbit coupling, which is left out, takes much of r²SCAN+rVV10's gap, so the real masses may be far from these, and even several times lighter.", "Holes, whose edge lies at the zone-boundary point k = (0.5, 0.5, 0): 10.3 mₑ along c, 87 along b and 530 normal to the bc plane, with a harmonic mean of 27.2. Their density-of-states mass, that of one band with both spins which would hold as many carriers as all their valleys do, is 13.2 mₑ. At the edge's own wavevector, the next band of its spin lies 0.01 eV lower. Among the states within 0.1 eV of the edge, that vertical distance falls to zero. The other spin's edge lies about 2.83 eV lower.", "The gap of these bands, 0.11 eV, is well under HSE06's, 0.91, so their edges may be other states than the real ones, or have other shapes.", "The remaining notes are on the crystal's structure and ground state.", "The ground state's moments on protactinium are the spins alone, without the orbital moments that spin–orbit coupling brings. The real moments on protactinium, and their order, may be quite different, or they may vanish.", "The magnetic order is undecided, since the lowest states are too close to rank with confidence."]}, "run_times": {"this_property": ["r²SCAN+rVV10 single point with band energies, 6 runs (12 atoms, 120 k-points, spin-polarised): from 24 s (bands at 1 k-point) to 68 s (bands at 258 k-points) on 16 vCPUs, summing to 4.1 min.", "BoltzTraP2, band interpolation and Boltzmann transport (12 atoms, 4 bands, 451 irreducible k-points): 5 s on 4 vCPUs (AMD EPYC).", "Together these used 66 vCPU-minutes."]}}